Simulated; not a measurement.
{"formula": "Co2Ga2Ge", "space_group": "P-3m1", "property": "surface energy and work function", "of": {"face": "(1 0 -1 0)", "termination": "half a plane of Ge, with CoGa at 1.14 Å beneath it as cut"}, "method": {"name": "r²SCAN on a slab", "program": "dft", "known_error": "In our r²SCAN tests, work functions were 0.2 eV too low on average and up to 0.7 (37 faces of 16 crystals), and five elements' mean surface energies within 21% of measurement; compounds' are untested."}, "notes": ["The slab has no spin, so any moment that Co would take up at the face is left out.", "The surface stress is rough: in our test on one face of a metal, it went from 0.8 to 1.9 N/m with the mesh and the thickness.", "The cut leaves half of one plane on each side, and a face that ends in a whole plane can have very different values.", "The slab is bare and stoichiometric. A learned potential (PET-OMat) chose its cut and starting positions, from which r²SCAN relaxed it. A reconstruction may have been missed, and no other thickness was tried.", "The remaining notes are on the crystal's structure and ground state.", "r²SCAN puts the magnetic metals Cr, Fe and Co too low in energy beside many of their compounds, so one that has been made can seem unstable, most of all where that element is among its competing phases."], "structure": {"cell": {"a": 3.952, "c": 4.909}, "sites": [["Co", "2d", "1/3", "2/3", 0.137], ["Ga", "2d", "1/3", "2/3", 0.6334], ["Ge", "1a", 0, 0, 0]], "relaxed_in": "r²SCAN", "starting_structure": "a calculated one from the Alexandria database", "slab": {"atoms": 50, "thickness_A": 17.1, "surface_cell": {"a": 6.3, "b": 6.3, "gamma": 77.7}}}, "values": {"surface_energy_J_per_m2": 1.54, "work_function_eV": 4.68, "tensile_surface_stress_averaged_over_directions_N_per_m": 1.6, "outer_atoms_move_out_from_slab_middle_A": {"Ge": -0.09}}, "ground_state": {"method": "r²SCAN", "program": "dft", "energy_above_hull_meV_per_atom": 16, "magnetic_order": "none"}, "notes_on_the_results": {"notes": ["The cut breaks 15.5 Co–Ge (2.38 Å), 15.5 Ga–Ge (2.91 Å), 10.3 Co–Ga (2.54 Å), 5.2 Co–Co (2.65 Å) and 5.2 Ga–Ga (2.63 Å) bonds per nm², for the two new faces together.", "Another cut of this face gives 1.54 J/m², as the mean of its two sides."]}, "run_times": {"this_property": ["The learned potential PET-OMat, first guess at the structure, which DFT may not use (5 atoms): 10 s on 4 vCPUs (AMD EPYC).", "The learned potential PET-OMat, screening and relaxations of candidate slabs, 3 runs (at most 112 atoms): from 30 s (1 face) to 3.2 min (12 faces) on 16 vCPUs (AMD EPYC), summing to 4.3 min.", "r²SCAN relaxation in a fixed cell, 2 runs (cell with vacuum): 38 s (30 atoms, 60 k-points, 4 steps) and 79 s (50 atoms, 36 k-points, 5 steps) on 16 vCPUs (AMD EPYC).", "r²SCAN relaxation in a fixed cell, 2 runs (cell with vacuum, 5 steps): 21 s (15 atoms, 100 k-points) and 4.2 min (25 atoms, 80 k-points) on 4 vCPUs.", "r²SCAN single point, 7 runs: from 13 s (5 atoms, 14×14×14 k-mesh) to 4.5 min (10 atoms, 1,539 k-points) on 4 vCPUs, summing to 14 min.", "r²SCAN single point (50 atoms, 81 k-points, cell with vacuum): 1.8 min on 16 vCPUs (AMD EPYC).", "Together these used 3.4 vCPU-hours.", "These runs were for 4 cuts of its faces together."]}}